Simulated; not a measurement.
{"formula": "Sr2MgZn3Si4", "space_group": "P-4m2", "property": "relaxed structure and formation energy", "method": {"name": "r²SCAN", "program": "dft", "known_error": "On alloys and other crystals with few anions or none in our tests, it missed measured formation enthalpies by 0.05 eV per atom and volumes by 1.5% on average. Its competing phases and elements may have used any of our builds. Put on one zero, their energies agreed within 0.13 meV per atom in nine of ten, but about one magnetic run in fifty ended in another state."}, "notes": ["A learned potential took the relaxation's first steps, and DFT finished it. No distortion of lower symmetry was looked for, except any that an order of spins or orbitals brings, so the crystal may be unstable against one.", "The hull is built from a list of measured and predicted phases of these elements, in the same method. Most of those were relaxed by a learned potential and then loosely by DFT, which in a few left the potential's cell as it was.", "The states at the Fermi level are averaged over about 0.1 eV.", "A label such as Zn1 counts that element's sites, in the structure's order.", "Our list of phases has no other structure of this formula, so none was compared."], "values": {"formation_energy_eV_per_atom": -0.324, "energy_above_hull_meV_per_atom": 49, "cohesive_energy_eV_per_atom": 3.16, "band_gap_eV": 0.0, "states_at_fermi_level_per_eV_per_atom": 0.2, "unenhanced_sommerfeld_coefficient_mJ_per_K2_per_mol_of_atoms": 0.47, "density_g_per_cm3": 4.24, "volume_Å3_per_atom": 19.88, "magnetic_order": "none", "dimensions_of_bonding": 3, "is_polar": false, "nearest_neighbours_Å": {"Zn–Si": 2.46, "Mg–Si": 2.64, "Sr–Zn": 3.28}, "neighbours": {"Sr": "6 Zn (4 at 3.28 and 2 at 3.50 Å), 8 Si (4 at 3.29 and 4 at 3.38 Å) and 2 Mg at 3.50 Å", "Mg": "4 Si at 2.64 Å, 4 Zn at 3.04 Å and 4 Sr at 3.50 Å", "Zn1": "4 Si at 2.64 Å, 4 Mg at 3.04 Å and 4 Sr at 3.50 Å", "Zn2": "5 Si (1 at 2.46 and 4 at 2.56 Å) and 4 Sr at 3.28 Å", "Si1 and Si2": "4 Zn at 2.56 Å, 4 Si at 3.04 Å and 4 Sr at 3.38 Å [distorted cuboctahedron]", "Si3": "3 Zn (1 at 2.46 and 2 at 2.64 Å), 2 Mg at 2.64 Å and 4 Sr at 3.29 Å"}, "lowest_mixture_of_other_formulas": [{"formula": "SrZn2Si2", "space_group": "I4/mmm", "share_of_atoms": 0.625, "formation_energy_eV_per_atom": -0.361, "structure_is_by_analogy": true}, {"formula": "Sr3Zn2Si4", "space_group": "C2/m", "share_of_atoms": 0.225, "formation_energy_eV_per_atom": -0.518, "structure_is_from": "Alexandria"}, {"formula": "Mg2Si", "space_group": "Fm-3m", "share_of_atoms": 0.15, "formation_energy_eV_per_atom": -0.204, "structure_is_from": "the Materials Project"}], "energy_above_that_mixture_meV_per_atom": 49}, "structure": {"cell": {"a": 4.306, "c": 10.721}, "sites": [["Sr", "2g", 0, 0.5, 0.257], ["Mg", "1a", 0, 0, 0], ["Zn", "1b", 0.5, 0.5, 0], ["Zn", "2g", 0, 0.5, 0.6293], ["Si", "1c", 0.5, 0.5, 0.5], ["Si", "1d", 0, 0, 0.5], ["Si", "2g", 0, 0.5, 0.8583]], "relaxed_in": "r²SCAN", "before_relaxation": {"source": "a calculated one from the Alexandria database", "space_group": "P-4m2", "cell": {"a": 4.334, "c": 10.798}, "sites": [["Sr", "2g", 0, 0.5, 0.2582], ["Mg", "1a", 0, 0, 0], ["Zn", "1b", 0.5, 0.5, 0], ["Zn", "2g", 0, 0.5, 0.6288], ["Si", "1c", 0.5, 0.5, 0.5], ["Si", "1d", 0, 0, 0.5], ["Si", "2g", 0, 0.5, 0.8582]]}}, "notes_on_the_results": {"notes": ["The formation energy is relative to fcc Sr (ferromagnetic in r²SCAN, unlike the real metal; the moments lower that metal by about 8 meV per Sr atom), hcp Mg, hcp Zn and diamond Si.", "No lower state came from starting with parallel spins.", "Its electrons could fill whole bands, but these overlap the next by at least 0.74 eV."]}, "run_times": {"relaxation_and_ground_state": ["The learned potential PET-MAD, first guess at the structure, which DFT may not use (10 atoms): 11 s on 4 vCPUs (AMD EPYC).", "r²SCAN single point, 5 runs (10 atoms): from 12 s (192 k-points, light settings) to 23 s (432 k-points) on 4 vCPUs (AMD EPYC), summing to 84 s.", "r²SCAN relaxation (10 atoms, 196 k-points, 6 steps): 11 s on 16 vCPUs (AMD EPYC).", "r²SCAN single point with band energies (10 atoms, 256 k-points, bands at 130 k-points): 10 s on 16 vCPUs (AMD EPYC).", "Together these used 12 vCPU-minutes."]}}